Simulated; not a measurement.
{"series": "Core levels after adsorption of compounds of Ta on hydroxylated monoclinic ZrO₂(-111), with 4.5 bridging OH per nm²", "what_changes": "the ligands", "about": "These values are gathered from the members' own records, and the series may have further members that aren't given here. A pair of members is compared in the methods that have both. The methods disagree on it if two put it in opposite orders, each by more than any stated margin, and it's otherwise too close to tell if one is within that margin. Signs are counted likewise. A percentage is null where the mean size is within the margin. Agreement between methods doesn't show that they're right.", "quantities": [{"quantity": "Ta 4f7/2 binding energy from the clean face's vacuum level, in eV", "methods_and_checks": ["Plane-wave PAW DFT in VASP 6.6.1, as the difference of total energies with and without a core hole, corrected on a surface for the hole's periodic images. Each functional takes the same structure, which r²SCAN+rVV10 in our DFT code relaxed, mostly from a learned potential's proposal. Each element's binding energies are tied to one measured line, so the functionals' agreement on their size shows little, and it's their changes between members that test them. The runs have a frozen core, and on our test molecules r²SCAN's 2p shifts of Al, Si, P and S were on average 6 to 7% larger than all-electron PySCF's, by up to 0.6 eV, and some metals' were off by as large a share or more. A small shift whose initial- and final-state parts nearly cancel can be off by a larger one. A member with unlike atoms of an element gives the sort that its note names. Unless the quantity names an element, that atom can be of another element from one member to the next, as the one that binds comes first. Outside metals each face has its own zero, its vacuum level, so a change of binding energy between faces includes that of their potentials, and spectra wouldn't show it as it stands. Members can differ in their site and coverage, and their own records have the known errors."], "members": [{"member": "TaCl5", "note": "4f7/2 of Ta in TaCl5, bonded to 5 Cl, and to O of the surface; its sort is unchecked against measurements", "r²SCAN": 31.27, "HSE06": 31.33, "PBEsol": 30.65}, {"member": "Ta(NMe2)5", "note": "4f7/2 of Ta in Ta(NMe2)5, bonded to 5 N, and to O of the surface; its sort is unchecked against measurements", "r²SCAN": 28.57, "HSE06": 28.53, "PBEsol": 28.06}], "agreement": {"margin": 0.1, "all methods": {"on_each_member's_sign": {"agree": 2, "disagree": 0}, "on_each_pair's_order": {"agree": 1, "disagree": 0}}, "HSE06 against r²SCAN": {"on_each_member's_sign": {"agree": 2, "disagree": 0}, "on_each_pair's_order": {"agree": 1, "disagree": 0}, "mean_difference": 0.01, "mean_absolute_difference_as_percent_of_the_mean_size": 0.2, "mean_absolute_difference_in_changes_between_members_as_percent_of_their_mean_size": 3.7}, "PBEsol against r²SCAN": {"on_each_member's_sign": {"agree": 2, "disagree": 0}, "on_each_pair's_order": {"agree": 1, "disagree": 0}, "mean_difference": -0.565, "mean_absolute_difference_as_percent_of_the_mean_size": 1.9, "mean_absolute_difference_in_changes_between_members_as_percent_of_their_mean_size": 4.1}}}, {"quantity": "shift of the named atom's line from the free molecule's, in eV", "methods_and_checks": ["Plane-wave PAW DFT in VASP 6.6.1, as the difference of total energies with and without a core hole, corrected on a surface for the hole's periodic images. Each functional takes the same structure, which r²SCAN+rVV10 in our DFT code relaxed, mostly from a learned potential's proposal. Each element's binding energies are tied to one measured line, so the functionals' agreement on their size shows little, and it's their changes between members that test them. The runs have a frozen core, and on our test molecules r²SCAN's 2p shifts of Al, Si, P and S were on average 6 to 7% larger than all-electron PySCF's, by up to 0.6 eV, and some metals' were off by as large a share or more. A small shift whose initial- and final-state parts nearly cancel can be off by a larger one. A member with unlike atoms of an element gives the sort that its note names. Unless the quantity names an element, that atom can be of another element from one member to the next, as the one that binds comes first. Outside metals each face has its own zero, its vacuum level, so a change of binding energy between faces includes that of their potentials, and spectra wouldn't show it as it stands. Members can differ in their site and coverage, and their own records have the known errors."], "members": [{"member": "TaCl5", "note": "4f7/2 of Ta in TaCl5, bonded to 5 Cl, and to O of the surface; counted from free TaCl5's Ta bonded to 5 Cl; its sort is unchecked against measurements", "r²SCAN": -2.57, "HSE06": -2.52, "PBEsol": -2.6}, {"member": "Ta(NMe2)5", "note": "4f7/2 of Ta in Ta(NMe2)5, bonded to 5 N, and to O of the surface; counted from free Ta(NMe2)5's Ta bonded to 5 N; its sort is unchecked against measurements", "r²SCAN": -0.81, "HSE06": -0.81, "PBEsol": -0.84}], "agreement": {"margin": 0.1, "all methods": {"on_each_member's_sign": {"agree": 2, "disagree": 0}, "on_each_pair's_order": {"agree": 1, "disagree": 0}}, "HSE06 against r²SCAN": {"on_each_member's_sign": {"agree": 2, "disagree": 0}, "on_each_pair's_order": {"agree": 1, "disagree": 0}, "mean_difference": 0.025, "mean_absolute_difference_as_percent_of_the_mean_size": 1.5, "mean_absolute_difference_in_changes_between_members_as_percent_of_their_mean_size": 2.8}, "PBEsol against r²SCAN": {"on_each_member's_sign": {"agree": 2, "disagree": 0}, "on_each_pair's_order": {"agree": 1, "disagree": 0}, "mean_difference": -0.03, "mean_absolute_difference_as_percent_of_the_mean_size": 1.8, "mean_absolute_difference_in_changes_between_members_as_percent_of_their_mean_size": 0.0}}}, {"quantity": "shift from the substrate's own line, of a surface atom that the species has changed, in eV", "methods_and_checks": ["Plane-wave PAW DFT in VASP 6.6.1, as the difference of total energies with and without a core hole, corrected on a surface for the hole's periodic images. Each functional takes the same structure, which r²SCAN+rVV10 in our DFT code relaxed, mostly from a learned potential's proposal. Each element's binding energies are tied to one measured line, so the functionals' agreement on their size shows little, and it's their changes between members that test them. The runs have a frozen core, and on our test molecules r²SCAN's 2p shifts of Al, Si, P and S were on average 6 to 7% larger than all-electron PySCF's, by up to 0.6 eV, and some metals' were off by as large a share or more. A small shift whose initial- and final-state parts nearly cancel can be off by a larger one. A member with unlike atoms of an element gives the sort that its note names. Unless the quantity names an element, that atom can be of another element from one member to the next, as the one that binds comes first. Outside metals each face has its own zero, its vacuum level, so a change of binding energy between faces includes that of their potentials, and spectra wouldn't show it as it stands. Members can differ in their site and coverage, and their own records have the known errors."], "members": [{"member": "TaCl5", "note": "3d5/2 of surface Zr bonded to 6 O, and to Cl of the species; its sort is unchecked against measurements", "r²SCAN": 0.5, "HSE06": 0.55, "PBEsol": 0.43}, {"member": "Ta(NMe2)5", "note": "1s of surface O bonded to H and Zr, and to Ta of the species; its sort is unchecked against measurements", "r²SCAN": 0.77, "HSE06": 0.76, "PBEsol": 0.64}], "agreement": {"margin": 0.1, "all methods": {"on_each_member's_sign": {"agree": 2, "disagree": 0}, "on_each_pair's_order": {"agree": 1, "disagree": 0}}, "HSE06 against r²SCAN": {"on_each_member's_sign": {"agree": 2, "disagree": 0}, "on_each_pair's_order": {"agree": 1, "disagree": 0}, "mean_difference": 0.02, "mean_absolute_difference_as_percent_of_the_mean_size": 4.7, "mean_absolute_difference_in_changes_between_members_as_percent_of_their_mean_size": 22.2}, "PBEsol against r²SCAN": {"on_each_member's_sign": {"agree": 2, "disagree": 0}, "on_each_pair's_order": {"agree": 1, "disagree": 0}, "mean_difference": -0.1, "mean_absolute_difference_as_percent_of_the_mean_size": 15.7, "mean_absolute_difference_in_changes_between_members_as_percent_of_their_mean_size": 22.2}}}]}